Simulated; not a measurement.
{"formula": "La2Ta3O8S2", "space_group": "Pnnm", "property": "point defect", "of": {"defect": "S vacancy", "site": ["S", "4g", 0.0195, 0.1327, 0]}, "method": {"name": "HSE06 supercell at one k-point, with the atoms held where r²SCAN left them after a search in PBEsol, and corrected for its size", "program": "VASP 6.6.1, with our DFT code for the band gap and the permittivities, and pydefect 0.10.1 for the correction", "known_error": "Seven anion vacancies' levels were 0.5 eV from measured ones on average."}, "notes": ["Charges from +2 to −2 were calculated, in a supercell of 120 atoms whose images lie 12.5 Å apart. There, at one mean-value k-point, away from Γ, VASP relaxed nine defect structures with PBEsol, and then, with r²SCAN, the best at each charge that the defect held. A relaxation stops, often at its first step in the second functional, once it is predicted to gain under 4 meV more in the first or 8 meV in the second, and that gain is counted. One that runs out of steps may have up to 50 meV left. The size correction (after Kumagai and Oba) uses a static permittivity of 17 to 29 by axis. Of two sites it is on the one that is lowest at a charge of 0, by 0.72 eV in PBEsol. Its other charges were started only there, and on another site its levels may differ.", "The remaining notes are on the crystal's structure and ground state.", "The gap in r²SCAN is typically 20 to 30% too narrow, by our tests."], "caution": "Some of these results are doubtful; see the notes after them.", "values": {"host_band_gap_eV": 1.8, "stable_charges": null, "transition_levels": [{"charges": "+2/+1", "above_valence_band_eV": null, "below_conduction_band_eV": null}, {"charges": "+1/0", "above_valence_band_eV": null, "below_conduction_band_eV": null}]}, "structure": {"cell": {"a": 9.893, "b": 11.83, "c": 7.657}, "sites": [["La", "4g", 0.2055, 0.3353, 0], ["La", "4g", 0.2713, 0.8449, 0], ["Ta", "4e", 0, 0, 0.287], ["Ta", "8h", 0.1365, 0.5809, 0.2502], ["O", "4g", 0.1332, 0.554, 0], ["O", "4g", 0.3493, 0.0498, 0], ["O", "8h", 0.0558, 0.3976, 0.2559], ["O", "8h", 0.1969, 0.9756, 0.2656], ["O", "8h", 0.2129, 0.7226, 0.25], ["S", "4g", 0.0195, 0.1327, 0], ["S", "4g", 0.4822, 0.6536, 0]], "relaxed_in": "r²SCAN", "starting_structure": "a calculated one from the Materials Project"}, "ground_state": {"method": "r²SCAN", "program": "our DFT code", "energy_above_hull_meV_per_atom": 0, "magnetic_order": "none"}, "notes_on_the_results": {"notes": ["VASP then ran HSE06 on one of the defect's structures and on the perfect cell, with the atoms held. Those are the states that were stable in r²SCAN or might become so, and the hybrid hasn't tested any other charge. The valence-band top is the perfect cell's highest level, moved by r²SCAN's step from its k-point to the true top, and the gap of 1.8 eV is HSE06's by our DFT code. These values leave out spin–orbit coupling, which narrows the ground state's gap by 0.02 eV.", "As the Fermi level rises through the gap, the defect's charge seems to go from +2 to +1, then 0. (+2/+1) isn't settled: at a charge of +1, its electron might trap itself in so polar a crystal, and no distortion that would trap it was calculated. (+1/0) isn't settled: at a charge of +1, its electron might trap itself in so polar a crystal, and no distortion that would trap it was calculated. It isn't known whether the defect can turn negative.", "Counting from the valence-band top, the study from r²SCAN's energies, in the same gap, has (+2/+1) not settled; (+1/0) not settled. Not all of that study's levels are settled.", "At a charge of +2, its 2 nearest Ta (at first 2.71 Å away) move about 0.3 Å outwards, its 2 nearest La (at first 2.89 to 3.02 Å away) move about 0.15 Å outwards, its nearest S (at first 3.16 Å away) moves about 0.35 Å inwards, and its 4 nearest O (at first 3.22 to 3.27 Å away) move by under 0.05 Å on average.", "The study in r²SCAN has these doubts, which the hybrid hasn't tested. A separate search, for the crystal's doping limits, found this defect lower, with a formation energy at the valence-band top of −0.65 eV at a charge of +5 and −0.96 eV at +4, though perhaps on another site. So a stable charge or a level may be missing or wrong here."]}, "run_times": {"this_property": ["Our DFT code, r²SCAN single point (60 atoms, 12 k-points): 35 s on 4 vCPUs (AMD EPYC).", "Our DFT code, HSE06 single point with band energies (60 atoms, 12 k-points, bands at 2 k-points): 12 min on 32 vCPUs (AMD EPYC).", "Our DFT code, r²SCAN single point with band energies (60 atoms, 24 k-points, bands at 4 k-points): 19 s on 16 vCPUs (AMD EPYC).", "Our DFT code, r²SCAN DFPT Γ-point phonons, permittivity and Born charges with their ground state (60 atoms, 24 k-points, further k-points of its own for the field's response): 13 min on 16 vCPUs (Intel Xeon).", "pydefect, finite-size charge corrections, 8 runs: 2 to 3 s each on 4 vCPUs, summing to 19 s.", "Its runs, timed or not, include those on the perfect crystal, and the semilocal search for the defect's structures."]}}